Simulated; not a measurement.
{"material": "Cr₃Ga on BAs(001)", "family": "metallic compounds on III–V and II–VI semiconductors", "design": {"semiconductor": "BAs", "face": "(001)", "contact": "Cr3Ga"}, "name": "Cr₃Ga on BAs(001)", "semiconductor": "BAs", "semiconductor_face": "(001)", "contact": "Cr3Ga", "contact_structure": "relaxed from COD 1524415", "contact_space_group": "Pm-3n", "spin": "none, so any magnetic order is left out", "terminating_element": null, "segregated_element": null, "method": "Periodic cells of alternating semiconductor and contact, each with two interfaces and its own orientation of the contact, which takes the strain. The learned potential PET-MAD chose each cell's endings and arrangement. Our DFT code then relaxed all but the semiconductor's middle in r²SCAN (PAW, 480 eV). A barrier joins r²SCAN's Fermi level to the bulk's HSE06 band edges through the electrostatic potential in that middle, with spin–orbit coupling in the valence edge. It and the interface energy are means of the cell's two interfaces. The interface energy is against the bulk semiconductor and the strained contact, whose strain energy is the learned potential's, at the chemical potentials given, which are in the middle of any range that is left free, and against the pure element for any added atoms. That with no reservoir has each cell at the potentials that favour it least, of those that the two crystals allow. A relaxation has settled once its forces are under 0.12 eV/Å and the next step promises under 0.03 eV, or once they are under 0.35 eV/Å and two steps have gained under 0.03 eV.", "check_against_measurements": {"summary": "This method failed its comparison with measurements on such contacts. Against 47 published barriers of cleanly laid contacts on III–V crystals, nearly all pure metals and two on an antimony-covered face, it was 0.30 eV off (root mean square), and 0.19 eV too low on average. The difference between two contacts on one crystal was 0.22 eV off, which is worse than the 0.17 eV of predicting none, though the difference between two semiconductors under one metal did beat that. These compounds, the ordered alloys and interface energies are unchecked. So these values are this method's, and aren't known to be a real contact's.", "properties": {}}, "notes": ["with one cell, the barrier is that of the arrangement found, and another search could give a different one", "arsenic's chemical potential is against its layers as r²SCAN relaxed them, which lie much further apart than in grey arsenic", "every interface is clean and at 0 K; the search lets the outer 3 to 4 Å of each crystal mix, which for a reactive metal can take up most or all of the contact, as that may be only 11 Å thick", "the search is short and can miss the lowest arrangement, and the barriers have no image lowering or band bending", "the k-mesh is shifted to leave out the zone's centre, so states at a band's very edge aren't sampled; a negative barrier means that the Fermi level lies in the band, and its size is rough", "VASP supplied the band edges' small steps from the k-mesh to the true extrema, and the spin–orbit shift"], "caution": "Some of these results are doubtful; see the notes after them.", "electron_barrier_eV": 0.96, "hole_barrier_eV": 0.8, "hse06_band_gap_eV": 1.76, "interface_energy_J_per_m2": 1.64, "interface_energy_with_no_reservoir_J_per_m2": 1.71, "values_are": "means over the cells", "cells_without_a_result": 0, "barrier_standard_error_eV": 0.14, "barrier_standard_error_is": "from the 0.14 eV by which such a contact's cells usually scatter", "chemical_potentials_against_the_elements_eV": {"B": -0.1, "As": -0.1, "Cr": -0.03, "Ga": -0.1}, "cells": [{"contact_face": "(100)", "contact_strains_percent": [5.1, 5.1], "area_angstrom2": 45.8, "formula": "As40B36Cr41Ga14", "electron_barrier_eV": 0.96, "hole_barrier_eV": 0.8, "interface_energy_J_per_m2": 1.64, "rough_electron_barriers_at_the_semiconductors_upper_and_lower_faces_from_the_field_in_its_middle_eV": [0.85, 1.07], "k_mesh": [4, 4, 1], "largest_force_eV_per_angstrom": 0.086, "relaxation_settled": true, "thickest_mixed_layer_angstrom": 0.1, "contact_atoms": 55, "contact_atoms_over_3.6_angstrom_from_the_semiconductors": 38, "structure_from_the_learned_potential": {"lattice_angstrom": [[6.769, 0.0, 0.0], [0.0, 6.769, 0.0], [0.108, -3.14, 38.374]], "species": ["Ga", "Ga", "Cr", "Cr", "Cr", "Cr", "Cr", "Cr", "Cr", "Cr", "Cr", "Cr", "Ga", "Ga", "As", "As", "As", "As", "B", "B", "B", "B", "As", "As", "As", "As", "B", "B", "B", "B", "As", "As", "As", "As", "B", "B", "B", "B", "As", "As", "As", "As", "B", "B", "B", "B", "As", "As", "As", "As", "B", "B", "B", "B", "As", "As", "As", "As", "B", "B", "B", "B", "As", "As", "As", "As", "B", "B", "B", "B", "As", "As", "As", "As", "B", "B", "B", "B", "As", "As", "As", "As", "B", "B", "B", "B", "As", "As", "As", "Cr", "As", "Cr", "Ga", "Ga", "Cr", "Cr", "Cr", "Cr", "Cr", "Cr", "Cr", "Ga", "Cr", "Ga", "Cr", "Cr", "Cr", "Cr", "Cr", "Cr", "Cr", "Ga", "Ga", "Cr", "Cr", "Ga", "Ga", "Cr", "Cr", "Cr", "Cr", "Cr", "Cr", "Cr", "Cr", "Cr", "Cr", "Ga", "Ga", "Cr", "Cr"], "cartesian_positions_angstrom": [[0.917, 2.289, -15.429], [4.301, 5.673, -15.429], [0.028, 4.784, -15.364], [3.413, 1.4, -15.364], [1.829, 6.583, -15.344], [5.213, 3.199, -15.344], [5.989, 0.597, -14.27], [2.604, 3.981, -14.268], [6.75, 3.259, -13.309], [3.365, 6.644, -13.309], [1.793, 1.55, -13.244], [5.177, 4.934, -13.244], [0.915, 5.63, -13.175], [4.3, 2.245, -13.175], [1.699, 3.225, -11.458], [5.083, 6.609, -11.458], [1.718, 0.215, -11.279], [5.102, 3.6, -11.279], [3.364, 3.402, -10.172], [6.748, 0.017, -10.173], [0.032, 3.365, -10.153], [3.416, 6.749, -10.153], [3.406, 1.695, -8.976], [0.021, 5.08, -8.975], [6.75, 1.692, -8.958], [3.366, 5.077, -8.958], [1.695, 1.686, -7.789], [5.08, 5.07, -7.788], [5.074, 1.704, -7.761], [1.69, 5.088, -7.76], [5.077, 0.0, -6.584], [1.692, 3.384, -6.584], [5.078, 3.391, -6.574], [1.694, 0.006, -6.574], [3.384, 3.387, -5.383], [3.386, 6.77, -5.383], [0.001, 3.385, -5.382], [-0.001, 6.771, -5.384], [3.384, 5.079, -4.187], [3.386, 1.694, -4.188], [0.002, 5.079, -4.188], [-0.0, 1.694, -4.187], [5.077, 1.692, -2.992], [5.077, 5.077, -2.992], [1.692, 1.692, -2.992], [1.692, 5.077, -2.992], [5.077, 3.384, -1.795], [5.077, 6.769, -1.795], [1.692, 3.384, -1.795], [1.692, 6.769, -1.795], [0.0, 6.769, -0.598], [0.0, 3.384, -0.598], [3.384, 6.769, -0.598], [3.384, 3.384, -0.598], [0.0, 1.692, 0.598], [0.0, 5.077, 0.598], [3.384, 1.692, 0.598], [3.384, 5.077, 0.598], [1.692, 5.077, 1.795], [1.692, 1.692, 1.795], [5.077, 5.077, 1.795], [5.077, 1.692, 1.795], [1.692, 6.769, 2.992], [1.692, 3.384, 2.992], [5.077, 6.769, 2.992], [5.077, 3.384, 2.992], [3.389, 3.383, 4.186], [3.381, 6.771, 4.187], [-0.003, 3.382, 4.186], [0.0, 6.766, 4.185], [3.383, 5.078, 5.375], [3.394, 1.693, 5.388], [-0.004, 5.076, 5.385], [-0.004, 1.687, 5.377], [5.063, 5.068, 6.572], [1.683, 1.717, 6.564], [1.696, 5.059, 6.577], [5.092, 1.686, 6.595], [1.717, 0.016, 7.724], [5.065, 3.389, 7.758], [1.669, 3.382, 7.789], [5.092, 6.746, 7.799], [3.374, 3.318, 8.928], [6.734, 3.417, 8.97], [0.017, 6.741, 8.973], [3.425, 6.771, 9.017], [6.554, 1.714, 10.105], [3.314, 4.984, 10.108], [3.456, 1.73, 10.324], [1.642, 0.039, 10.334], [6.756, 4.994, 10.404], [1.832, 5.086, 12.03], [1.084, 2.596, 12.045], [4.482, 5.986, 12.054], [5.211, 1.68, 12.079], [0.096, 0.121, 12.154], [3.502, 3.545, 12.184], [2.741, 0.89, 13.046], [6.14, 4.284, 13.105], [0.159, 1.651, 14.206], [3.55, 5.024, 14.19], [1.072, 5.936, 14.252], [1.961, 3.436, 14.234], [4.454, 2.551, 14.27], [5.324, 0.083, 14.245], [6.122, 4.263, 15.198], [2.727, 0.877, 15.18], [0.114, 0.075, 16.411], [3.493, 3.461, 16.414], [5.322, 1.63, 16.433], [1.934, 5.018, 16.43], [1.022, 2.544, 16.411], [4.399, 5.929, 16.407], [6.108, 4.247, 17.599], [2.723, 0.862, 17.584], [4.403, 2.556, 18.61], [1.028, 5.95, 18.609], [1.924, 3.46, 18.608], [5.31, 0.073, 18.607], [0.127, 1.663, 18.618], [3.514, 5.046, 18.616], [6.105, 4.245, 19.616], [2.72, 0.86, 19.628], [0.117, 0.091, 20.798], [3.501, 3.475, 20.798], [5.334, 1.645, 20.787], [1.95, 5.03, 20.787], [1.036, 2.564, 20.823], [4.421, 5.948, 20.822], [6.097, 4.241, 22.037], [2.712, 0.857, 22.036]]}, "structure_relaxed_in_r2scan": {"lattice_angstrom": [[6.769, 0.0, 0.0], [0.0, 6.769, 0.0], [0.1, -3.142, 38.491]], "species": ["Ga", "Ga", "Cr", "Cr", "Cr", "Cr", "Cr", "Cr", "Cr", "Cr", "Cr", "Cr", "Ga", "Ga", "As", "As", "As", "As", "B", "B", "B", "B", "As", "As", "As", "As", "B", "B", "B", "B", "As", "As", "As", "As", "B", "B", "B", "B", "As", "As", "As", "As", "B", "B", "B", "B", "As", "As", "As", "As", "B", "B", "B", "B", "As", "As", "As", "As", "B", "B", "B", "B", "As", "As", "As", "As", "B", "B", "B", "B", "As", "As", "As", "As", "B", "B", "B", "B", "As", "As", "As", "As", "B", "B", "B", "B", "As", "As", "As", "Cr", "As", "Cr", "Ga", "Ga", "Cr", "Cr", "Cr", "Cr", "Cr", "Cr", "Cr", "Ga", "Cr", "Ga", "Cr", "Cr", "Cr", "Cr", "Cr", "Cr", "Cr", "Ga", "Ga", "Cr", "Cr", "Ga", "Ga", "Cr", "Cr", "Cr", "Cr", "Cr", "Cr", "Cr", "Cr", "Cr", "Cr", "Ga", "Ga", "Cr", "Cr"], "cartesian_positions_angstrom": [[0.93, 2.303, -15.459], [4.309, 5.683, -15.461], [0.037, 4.817, -15.396], [3.421, 1.432, -15.396], [1.857, 6.603, -15.34], [5.242, 3.218, -15.339], [6.004, 0.579, -14.318], [2.618, 3.962, -14.305], [6.782, 3.228, -13.32], [3.398, 6.611, -13.321], [1.84, 1.518, -13.305], [5.223, 4.902, -13.306], [0.94, 5.603, -13.181], [4.328, 2.214, -13.179], [1.683, 3.199, -11.478], [5.064, 6.583, -11.478], [1.729, 0.197, -11.298], [5.114, 3.583, -11.298], [3.355, 3.405, -10.213], [6.738, 0.02, -10.214], [0.045, 3.36, -10.166], [3.429, 6.744, -10.165], [3.406, 1.697, -8.998], [0.021, 5.081, -8.998], [6.745, 1.688, -8.976], [3.36, 5.072, -8.975], [1.694, 1.683, -7.803], [5.079, 5.068, -7.803], [5.072, 1.705, -7.77], [1.687, 5.089, -7.769], [5.073, -0.004, -6.595], [1.688, 3.381, -6.595], [5.078, 3.391, -6.583], [1.693, 0.007, -6.583], [3.382, 3.388, -5.391], [3.385, 6.769, -5.388], [0.001, 3.384, -5.388], [-0.003, 6.772, -5.391], [3.383, 5.078, -4.191], [3.386, 1.694, -4.192], [0.001, 5.078, -4.192], [-0.002, 1.693, -4.191], [5.077, 1.692, -2.992], [5.077, 5.077, -2.992], [1.692, 1.692, -2.992], [1.692, 5.077, -2.992], [5.077, 3.384, -1.795], [5.077, 6.769, -1.795], [1.692, 3.384, -1.795], [1.692, 6.769, -1.795], [0.0, 6.769, -0.598], [0.0, 3.384, -0.598], [3.384, 6.769, -0.598], [3.384, 3.384, -0.598], [0.0, 1.692, 0.598], [0.0, 5.077, 0.598], [3.384, 1.692, 0.598], [3.384, 5.077, 0.598], [1.692, 5.077, 1.795], [1.692, 1.692, 1.795], [5.077, 5.077, 1.795], [5.077, 1.692, 1.795], [1.692, 6.769, 2.992], [1.692, 3.384, 2.992], [5.077, 6.769, 2.992], [5.077, 3.384, 2.992], [3.387, 3.381, 4.189], [3.381, 6.77, 4.19], [-0.003, 3.384, 4.189], [-0.002, 6.764, 4.186], [3.376, 5.074, 5.38], [3.387, 1.691, 5.395], [-0.007, 5.075, 5.391], [-0.009, 1.685, 5.378], [5.058, 5.064, 6.576], [1.673, 1.712, 6.568], [1.69, 5.062, 6.585], [5.089, 1.679, 6.598], [1.708, 0.014, 7.744], [5.05, 3.383, 7.778], [1.653, 3.38, 7.791], [5.083, 6.733, 7.804], [3.343, 3.314, 8.937], [6.726, 3.414, 8.996], [0.01, 6.758, 8.953], [3.417, 6.783, 9.021], [6.526, 1.695, 10.099], [3.346, 4.997, 10.109], [3.43, 1.731, 10.327], [1.59, 0.045, 10.384], [6.766, 4.914, 10.508], [1.88, 5.053, 12.064], [1.111, 2.613, 12.064], [4.5, 6.0, 12.064], [5.215, 1.664, 12.108], [0.135, 0.187, 12.2], [3.501, 3.547, 12.233], [2.78, 0.923, 13.091], [6.192, 4.318, 13.118], [0.195, 1.681, 14.224], [3.582, 5.043, 14.231], [1.107, 5.951, 14.272], [1.97, 3.449, 14.274], [4.496, 2.568, 14.298], [5.332, 0.068, 14.27], [6.14, 4.287, 15.243], [2.753, 0.893, 15.228], [0.147, 0.078, 16.452], [3.527, 3.469, 16.454], [5.334, 1.66, 16.473], [1.947, 5.056, 16.467], [1.039, 2.567, 16.469], [4.422, 5.954, 16.469], [6.125, 4.269, 17.627], [2.739, 0.884, 17.625], [4.432, 2.572, 18.666], [1.047, 5.956, 18.666], [1.954, 3.477, 18.674], [5.342, 0.089, 18.674], [0.144, 1.669, 18.684], [3.529, 5.052, 18.685], [6.126, 4.258, 19.709], [2.738, 0.871, 19.7], [0.154, 0.094, 20.87], [3.539, 3.482, 20.869], [5.358, 1.676, 20.867], [1.97, 5.061, 20.868], [1.063, 2.582, 20.901], [4.443, 5.972, 20.902], [6.109, 4.25, 22.103], [2.724, 0.866, 22.103]]}}], "notes_on_the_results": {"notes": ["in cell 1 the two interfaces together are rich in the semiconductor's anions, as the search could choose among a face's endings and add atoms; a real contact with fewer to draw on could have another barrier", "the search could add or remove atoms at the chemical potentials given, as if from a reservoir, and the interface energy includes what that gained; had the two crystals been their only source, with pure elements left over, the same cells would give 1.71 J/m², or less if those elements reacted in turn"]}, "run_times": ["structure search with the learned potential PET-MAD (131 atoms): 909 s on 16 vCPUs (AMD EPYC).", "r²SCAN relaxation in our DFT code (131 atoms): 147 s on 16 vCPUs (AMD EPYC).", "r²SCAN single point in our DFT code (131 atoms): 1,272 s on 16 vCPUs (AMD EPYC)."]}